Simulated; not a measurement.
{"formula": "YZnInSe3", "space_group": "Cmcm", "property": "effective masses", "method": {"name": "r²SCAN+rVV10 without spin–orbit coupling or phonons, as the bare bands' conductivity masses, averaged over each edge's carriers at 300 K", "program": "The DFT code and BoltzTraP2 26.3.1", "known_error": "In our tests against HSE06 with spin–orbit coupling, r²SCAN's mean masses were 8% off for the electrons of 12 semiconductors and 13% off for the holes of nine, which were mostly too light."}, "notes": ["A carrier's mass is the harmonic mean over directions.", "The distance to the next band is the least at one k-point, among the states within 0.1 eV of the edge.", "Spin–orbit coupling on its heavy atoms can change the masses markedly.", "Coordinates of k are in the reciprocal axes of the conventional cell.", "The remaining notes are on the crystal's structure and ground state.", "The gap in r²SCAN+rVV10 is typically 20 to 30% too narrow, by our tests."], "structure": {"cell": {"a": 4.067, "b": 14.257, "c": 10.819}, "sites": [["Y", "4a", 0, 0, 0], ["Zn", "4c", 0, 0.4617, 0.25], ["In", "4c", 0, 0.7504, 0.25], ["Se", "4c", 0, 0.0675, 0.25], ["Se", "8f", 0, 0.3673, 0.0628]], "relaxed_in": "r²SCAN+rVV10", "starting_structure": "a calculated one from the Open Quantum Materials Database"}, "values": {"electron_mass_mₑ": 0.66, "electron_masses_by_direction_mₑ": {"along a": 0.37, "along b": 0.81, "along c": 1.6}, "electron_density_of_states_mass_mₑ": 2.0, "effective_density_of_conduction_states_at_300_K_per_cm3": 7.3e+19, "conduction_bottom_at": "zone-boundary point k = (0, 1, 0)", "distance_to_the_next_conduction_band_eV": 0.0, "hole_mass_mₑ": 0.81, "hole_masses_by_direction_mₑ": {"along c": 0.62, "along a": 0.79, "along b": 1.2}, "hole_density_of_states_mass_mₑ": 1.3, "effective_density_of_valence_states_at_300_K_per_cm3": 3.6e+19, "valence_top_at": "near k = (0, 0.79, 0)", "distance_to_the_next_valence_band_eV": 0.66}, "ground_state": {"method": "r²SCAN+rVV10", "program": "dft", "energy_above_hull_meV_per_atom": 60, "magnetic_order": "none"}, "notes_on_the_results": {"notes": ["The valence band comes within 0.02 eV of its top at the zone-boundary point k = (0, 1, 0) too."]}, "run_times": {"this_property": ["r²SCAN+rVV10 single point with band energies, 6 runs (12 atoms, 48 k-points): from 8 s (bands at 42 k-points) to 31 s (bands at 320 k-points) on 16 vCPUs (AMD EPYC), summing to 2.4 min.", "r²SCAN+rVV10 single point with band energies (12 atoms, 48 k-points, bands at 1 k-point): 11 s on 4 vCPUs (AMD EPYC).", "BoltzTraP2, band interpolation and Boltzmann transport (12 atoms, 6 bands, 733 irreducible k-points): 18 s on 4 vCPUs (AMD EPYC).", "Together these used 41 vCPU-minutes."]}}